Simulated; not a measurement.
{"formula": "Li4SrCaSi2O8", "space_group": "Pbcm", "property": "lattice thermal conductivity", "of": {"temperature_K": 600}, "method": {"name": "the phonons' Boltzmann equation with three-phonon, four-phonon and isotope scattering, and wave-like tunnelling between branches, on forces from r²SCAN", "program": "The DFT code, phono3py 4.13 and FourPhonon 1.3, with our own scripts for the force constants", "known_error": "Our test against measurement left out runs that failed such a check."}, "notes": ["The crystal is taken as perfectly ordered, and any mixing of its elements on one kind of site, as in a solid solution, would usually lower the conductivity, and greatly if their masses differ widely.", "Wavevectors q are in the reciprocal axes of the conventional cell.", "The remaining notes are on the crystal's structure and ground state.", "The gap in r²SCAN is typically 20 to 30% too narrow, by our tests."], "caution": "Some of these results are doubtful; see the notes after them.", "values": {"conductivity_W_per_m_K": null}, "structure": {"cell": {"a": 4.975, "b": 9.911, "c": 14.031}, "sites": [["Li", "8e", 0.0162, 0.2236, 0.1281], ["Li", "8e", 0.458, 0.5032, 0.628], ["Sr", "4d", 0.4454, 0.7317, 0.25], ["Ca", "4a", 0, 0, 0], ["Si", "4c", 0.5173, 0.25, 0], ["Si", "4d", 0.0255, 0.4753, 0.25], ["O", "4d", 0.0791, 0.3114, 0.25], ["O", "4d", 0.2983, 0.0001, 0.25], ["O", "8e", 0.1661, 0.5448, 0.1555], ["O", "8e", 0.2894, 0.6648, 0.5733], ["O", "8e", 0.3215, 0.1506, 0.0617]], "relaxed_in": "r²SCAN", "starting_structure": "a calculated one from the Materials Project"}, "ground_state": {"method": "r²SCAN", "program": "dft", "energy_above_hull_meV_per_atom": 0, "magnetic_order": "none"}, "notes_on_the_results": {"notes": ["The conductivity isn't settled, since the mesh of phonons is too coarse for it.", "The solution itself came to 2.09 W/(m K), as a mean over directions. That and the figures below may be far off, and count as no values. The force constants were fitted to the forces in 36 randomly displaced supercells, with Born charges found by perturbation theory with r²SCAN.", "By direction, the solution came to 2.17 W/(m K) along a, 1.97 along b and 2.13 along c.", "The heat capacity is 3.42 MJ/(m³ K). In displacements as large as classical thermal motion's, the cubic forces are 23% of the harmonic ones. The strongest bonds set that figure, which says little of a loosely held atom. Over all the modes, most of which carry little heat, the phonons' widths are on average 4.7% of their frequencies. Four-phonon collisions make 9% of the scattering of those that carry the heat.", "Half of the heat is carried by phonons below 73 cm⁻¹, and nine tenths below 239, in a spectrum that reaches 999 and whose widest gap runs from 622 to 809. Half is carried by free paths of over 12 nm, in modes that hold 0.37% of the heat capacity. Half is carried by phonons that are faster than 3.8 km/s, and half by those that live longer than 3.0 ps. These medians follow whichever modes still carry the heat, so more scattering can raise them.", "By frequency, in steps of 50 cm⁻¹ from zero, the shares of the heat are 18, 55, 7, 6, 4, 2, 1, 1 and 1%, with 5% above 450. By branch, counted from the lowest at each wavevector, the first 6 carry 21, 25, 15, 2, 2 and 2%, and the other 186 together 32%.", "These are the 8 modes with the largest shares of the heat on this mesh of 63 wavevectors, each with its number of equivalent wavevectors, its frequency, speed and lifetime, and their joint share: branch 1 at q = (0, 0, 1/3), ×2, 35 cm⁻¹, 4.4 km/s, 12 ps, 5.5%; branch 3 at q = (0, 0, 1/3), ×2, 55 cm⁻¹, 6.5 km/s, 5.6 ps, 5.4%; branch 3 at q = (1/7, 0, 0), ×2, 73 cm⁻¹, 7.1 km/s, 3.7 ps, 5.2%; branch 2 at q = (1/7, 1/3, 0), ×4, 67 cm⁻¹, 4.1 km/s, 4.4 ps, 4.0%; branch 2 at q = (0, 0, 1/3), ×2, 37 cm⁻¹, 4.5 km/s, 8.0 ps, 3.8%; branch 2 at q = (1/7, 0, 0), ×2, 42 cm⁻¹, 4.0 km/s, 8.1 ps, 3.8%; branch 2 at q = (1/7, 1/3, 1/3), ×8, 74 cm⁻¹, 3.6 km/s, 3.0 ps, 3.7%; branch 2 at q = (0, 1/3, 0), ×2, 51 cm⁻¹, 4.1 km/s, 5.6 ps, 3.4%. The modes nearest Γ also stand for the longer waves that the mesh misses, so their shares, and those of the lowest frequencies, depend on the mesh.", "It would be 7% higher without four-phonon scattering, 1% higher with one isotope of each element, and the same by relaxation times. Tunnelling between modes gives 41% of it, or 0.86 W/(m K), which is left out of the shares of the heat above. Our own correction for the longest sound waves, which phono3py's mesh samples poorly, gives 13% of the conductivity. In grains of 100 nm, whose walls scatter every phonon, it is 1.91 W/(m K), or 91% as much. That includes 0.86 W/(m K) of tunnelling, which was calculated again with the walls' scattering added to the modes' widths. Of the heat in those grains, tunnelling aside, half is carried below 73 cm⁻¹ and nine tenths below 276, and the lowest three branches carry 56%. With tunnelling, the conductivity within such a grain is 1.99 W/(m K) along a, 1.84 along b and 1.89 along c. Tunnelling isn't calculated again for the mean values without four-phonon scattering and with one isotope of each element, but is held at 0.86 W/(m K).", "By the fitted force constants, the lowest optical mode at Γ is 85 cm⁻¹, moving the atoms mostly along c, with 94% of its kinetic energy on Sr; and the lowest mode of the waves that double the cell, at q = (0, 0, 1/2), is 52 cm⁻¹, moving the atoms mostly along a, with 36% of its kinetic energy on O, 29% on Sr, 16% on Si and 12% on Ca. A mode can be low because its atoms are heavy, so these shares needn't show which atom is held most loosely.", "At 600 K its phonons are strongly damped. Heat then also shifts their frequencies, which is left out, and can change the value by a third or more.", "A separate calculation of its harmonic spectrum, by frozen waves, found no imaginary mode at its own wavevectors."]}, "run_times": {"this_property": ["Drawing of randomly displaced supercells: 6 s on 4 vCPUs (AMD EPYC).", "r²SCAN single point, 40 runs: from 12 s (256 atoms, 1 k-point) to 68 s (320 atoms, 2 k-points) on 16 vCPUs, summing to 19 min.", "r²SCAN DFPT permittivity and Born charges with their ground state (64 atoms, 16 k-points, further k-points of its own for the field's response): 82 s on 16 vCPUs (Intel Xeon).", "phono3py and FourPhonon, phonon Boltzmann transport with three-phonon scattering and randomly sampled four-phonon processes, after a fit of force constants to given forces (64 atoms, 63 three-phonon q-points): 16 min on 16 vCPUs (AMD EPYC).", "Together these used 9.6 vCPU-hours."]}}